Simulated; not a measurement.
{"formula": "NaAgZr2F11", "space_group": "P-1", "property": "orbital make-up of the electronic states", "method": {"name": "r²SCAN, with Löwdin's projections of the states", "program": "our DFT code", "known_error": "In our tests on 61 crystals, our DFT code and VASP agreed within 0.05 eV on a centre and 1 point on a share nine times in ten, but another choice of orbitals often changes a share by 10 to 60% of itself, and typically moves a centre by 0.1 eV, or by 0.3 for an early metal's d and 0.7 for a metal's p."}, "notes": ["Our DFT code projects the states on free atoms' orbitals, made orthogonal by Löwdin's method, and our own script averages over energy, so counts and shares are approximate.", "A shell's centre is the mean energy of the middle 80% of its filled states, over all its element's atoms, and its marks are the means around their 10% and 90% points. Its count includes its share of the bonds, so a formally empty shell has one too.", "What a shell has below the lowest energy that is counted, as in the 2s bands of N, O and F, is left out, so its count can be short.", "Energies are from the valence-band top, and states are counted down to −12 eV. A shell may have gaps between its marks, so its centre is a mean and needn't be a level. Weight in a distant band can pull a mark far out, and the centre too.", "The shares of the highest filled and the lowest empty state are means over any states that are degenerate with them. Those within 0.3 eV can differ, since a flatter band nearby can outweigh that state.", "The rest of the states lies in shells that aren't named, such as most elements' outer s, or in no orbital, as between the atoms. Most metals' empty p shells aren't projected on, so their neighbours' counts and shares take in part of that weight.", "The remaining notes are on the crystal's structure and ground state.", "r²SCAN can choose the wrong magnetic order, or give one to a crystal that really has none."], "caution": "The crystal's structure or ground state is in some doubt; see the notes after the results.", "structure": {"cell": {"a": 5.563, "b": 5.894, "c": 7.83, "alpha": 111.41, "beta": 95.78, "gamma": 105.88}, "sites": [["Na", "1a", 0, 0, 0], ["Ag", "1g", 0, 0.5, 0.5], ["Zr", "2i", 0.4906, 0.2631, 0.7695], ["F", "1f", 0.5, 0, 0.5], ["F", "2i", 0.2236, 0.9351, 0.7385], ["F", "2i", 0.2744, 0.5089, 0.3413], ["F", "2i", 0.2248, 0.8069, 0.1163], ["F", "2i", 0.2029, 0.3566, 0.6615], ["F", "2i", 0.3568, 0.3395, 0.0265]], "relaxed_in": "r²SCAN", "starting_structure": "a measured one from the Crystallography Open Database"}, "values": {"filled_shells": {"Ag 4d": {"electrons_per_atom": 9.2, "centre_eV": -2.08, "lower_mark_eV": -4.7, "upper_mark_eV": -0.3}, "Zr 4d": {"electrons_per_atom": 1.5, "centre_eV": -4.09, "lower_mark_eV": -5.2, "upper_mark_eV": -2.6}, "F 2p": {"electrons_per_atom": 5.6, "centre_eV": -3.01, "lower_mark_eV": -4.7, "upper_mark_eV": -1.8}}, "shares_within_0.3_eV_of_the_valence_band_top_percent": {"Ag 4d": 59, "F 2p": 37, "Zr 4d": 1, "the rest": 3}, "shares_within_0.3_eV_of_the_conduction_band_bottom_percent": {"Ag 4d": 64, "F 2p": 30, "Zr 4d": 2, "the rest": 4}, "shares_of_the_highest_filled_state_percent": {"Ag 4d": 63, "F 2p": 33, "Zr 4d": 1, "the rest": 3}, "shares_of_the_lowest_empty_state_percent": {"Ag 4d": 64, "F 2p": 29, "Zr 4d": 3, "the rest": 4}, "other_spins_edge_below_the_valence_band_top_eV": 0.21, "other_spins_edge_above_the_conduction_band_bottom_eV": 4.28, "top_and_bottom_have_opposite_spins": false}, "ground_state": {"method": "r²SCAN", "program": "our DFT code", "energy_above_hull_meV_per_atom": 26, "magnetic_order": "ferromagnetic", "kind_of_order_is_decided_in_this_method": false}, "notes_on_the_results": {"notes": ["The remaining notes are on the crystal's structure and ground state.", "The crystal's relaxation moved far from the starting structure.", "The magnetic order is undecided, since the lowest states are too close to rank with confidence.", "Without a U, the gap in r²SCAN of a compound with moments on an open d shell can be several times too narrow."]}, "run_times": {"this_property": ["Our DFT code, r²SCAN single point with density of states (15 atoms, 100 k-points, 968-point k-mesh for the density of states, spin-polarised): 81 s on 16 vCPUs (AMD EPYC)."]}}